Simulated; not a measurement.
{"formula": "CaAu2Ga3", "space_group": "C2/m", "property": "plasma frequency and Fermi velocity", "method": {"name": "r²SCAN", "program": "The DFT code and BoltzTraP2 26.3.1", "known_error": "In our tests on 28 metals, its plasma frequencies missed the measured ones by 13% in the median and were mostly too high, most of all in the magnets Fe and FeSn, at 1.7 and 2.6 times the measured."}, "notes": ["BoltzTraP2 interpolated the bands from 2017 irreducible k-points. The sums over the Fermi surface are at 300 K, without spin–orbit coupling. The plasma frequency is Drude's, unscreened. All electrons are taken to have one mean free path λ, which isn't calculated. Correlations that make electrons heavier are left out."], "caution": "The crystal's structure or ground state is in some doubt; see the notes after the results.", "values": {"plasma_frequency_eV": 4.6, "rms_fermi_velocity_1e5_m_per_s": 6.75, "resistivity_times_mean_free_path_1e-16_ohm_m2": 17.0, "lowest_plasma_frequency_eV": 3.42, "highest_plasma_frequency_eV": 5.82, "resistivity_times_mean_free_path_along_best_axis_1e-16_ohm_m2": 11.3, "resistivity_times_mean_free_path_along_worst_axis_1e-16_ohm_m2": 25.7}, "structure": {"cell": {"a": 16.706, "b": 4.366, "c": 7.267, "beta": 117.82}, "sites": [["Ca", "4i", 0.1235, 0, 0.0909], ["Au", "4i", 0.2181, 0, 0.7265], ["Au", "4i", 0.4942, 0, 0.7921], ["Ga", "4i", 0.0489, 0, 0.4184], ["Ga", "4i", 0.3188, 0, 0.5274], ["Ga", "4i", 0.3329, 0, 0.1473]], "relaxed_in": "r²SCAN", "starting_structure": "a calculated one from the Alexandria database"}, "ground_state": {"method": "r²SCAN", "program": "dft", "energy_above_hull_meV_per_atom": 47, "magnetic_order": "none"}, "notes_on_the_results": {"notes": ["The plasma frequency is 5.82 eV along b, 4.22 at 17° from the normal to the bc plane and 3.42 at 17° from c, with a root mean square of 4.60. On their own k-mesh, these sums have 0.35 states per eV and atom at the Fermi level.", "The resistivity times λ is 11.3 × 10⁻¹⁶ Ω m² along b, 20.4 at 19° from the normal to the bc plane and 25.7 at 19° from c, with a harmonic mean of 17.0.", "The remaining notes are on the crystal's structure and ground state.", "The crystal's relaxation moved far from the starting structure."]}, "run_times": {"this_property": ["r²SCAN single point with band energies, 8 runs (12 atoms, 192 k-points): from 15 s (bands at 112 k-points) to 53 s (bands at 1,008 k-points) on 16 vCPUs (AMD EPYC), summing to 4.7 min.", "BoltzTraP2, band interpolation and Boltzmann transport, 4 runs (12 atoms, 7 bands): from 7 s (112 irreducible k-points) to 28 s (2,017 irreducible k-points) on 4 vCPUs (AMD EPYC), summing to 53 s.", "Together these used 79 vCPU-minutes."]}}